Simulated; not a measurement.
{"reaction": "RhCp(CO)(SMe2) → RhCp(CO) + Me2S", "what": "Loss of SMe2 from carbonyl(cyclopentadienyl)(dimethyl sulfide)rhodium as a neutral molecule, in the gas", "ligands": {"Cp": "cyclopentadienyl", "CO": "carbonyl", "SMe2": "dimethyl sulfide"}, "about": "Each species is calculated as one uncharged molecule in vacuum, in its lowest form found, whatever its form in a real solid, liquid or vapour. Molecules are chosen to fill series, and some have never been made.", "series": ["Loss of SMe2 from MCp(CO)(SMe2) as a neutral molecule, in the gas", "Loss of L from RhCp(CO)L as a neutral molecule, in the gas"], "method": {"program": "The DFT code, in Gaussian basis sets, with all electrons and scalar relativity (X2C).", "structures": "Shapes, conformers and spins were searched with the learned potential OrbMol-v2. The lowest few of each spin were then relaxed in PBE0-D3(BJ), which also gave the harmonic vibrations. That used x2c-TZVPPall on C and H, and the energies' basis on other atoms.", "energies": "Single points on those structures, each with a search for lower electronic states, in x2c-TZVPPall (quadruple zeta from K on) with added diffuse functions, and with no counterpoise correction. Open shells are unrestricted, and so is a singlet where that lowers it. Each species has the spin that is lowest in ωB97M-V, which is the main method. ωB97M(2) is a double hybrid. Its second-order term can fail badly for a partly filled d shell, above all in the first row.", "CCSD(T)": "On restricted Hartree–Fock orbitals, in x2c-TZVPPall, plus MP2's change on going to x2c-QZVPPall with added diffuse functions. Hf to Hg instead have cc-pwCVTZ-PP and cc-pwCVQZ-PP, with core potentials. The valence is correlated, with any shells just under it, and the rest is frozen. It isn't extrapolated to a complete basis.", "thermal_terms": "An ideal gas at 1 bar, of rigid rotors with PBE0-D3(BJ)'s unscaled harmonic vibrations. The entropy of modes under about 100 cm⁻¹ is damped by Grimme's formula. Only one conformer counts, so entropies and free energies of floppy molecules are rough. All the methods share these terms, and the spin–orbit shift.", "charges_and_bond_orders": "Intrinsic charges and spin populations come from the DFT code's own form of intrinsic atomic orbitals, and bond orders are Wiberg–Mayer indices in similar orbitals.", "spin_orbit_coupling": "Its shift is that of self-consistent two-component PBE0, in a triple-zeta basis with spin–orbit core potentials on heavy atoms. A light degenerate radical has its first-order lowering instead, and a free F, Cl or Br atom has its hydride's shift plus that lowering (an atom's from the DFT code's built-in PBE atom)."}, "check_against_measurements": "This reaction counts as unchecked, as the check had too few cases like it. On 25 measured binding enthalpies of neutral ligands (mostly CO on transition metals, and amines and ethers on group 13), ωB97M-V is off by a mean of 13 kJ/mol (12%), and misses the marks that were set beforehand.", "check_of_the_search": "Of 139 random reactions that were searched again, with 2.5 times the effort and other random starts, 0 of 263 species and 2 of 32 saddles came out over 4 kJ/mol lower. The largest fall in a barrier was 41 kJ/mol (13%). The reaction enthalpies moved by a mean of 0.1 kJ/mol (0.04%). That leaves out 1 whose repeat hadn't ended.", "doubts": ["Some of these results are doubtful; see the notes after them."], "products_less_reactants": {"enthalpy_at_298_K_kJ_per_mol": {"ωB97M-V": 163.9, "PBE0-D3(BJ)": 176.0, "r²SCAN-D4": 183.0, "ωB97M(2)": 188.1, "CCSD(T)": 180.1}, "agreement": "The 5 values agree on its sign. They span 24 kJ/mol, or 15% of ωB97M-V's.", "its_parts_kJ_per_mol": {"ωB97M-V electronic energy": 172.8, "spin–orbit shift": -0.8, "PBE0-D3(BJ) zero-point energy": -8.9, "heating to 298 K": 0.8}, "PBE0-D3(BJ)_entropy_at_298_K_J_per_mol_K": 179, "ωB97M-V_Gibbs_energy_at_1_bar_kJ_per_mol": {"298 K": 110, "500 K": 73, "700 K": 35}, "D3(BJ)_dispersion's_part_of_PBE0's_value_kJ_per_mol": 20.3}, "the_broken_bond_in_PBE0-D3(BJ)": {"ligand": "SMe2", "distances_Å": {"Rh–S": 2.266}, "bond_order": 0.54, "relaxed_force_constant_N_per_m": 161, "ligand's_intrinsic_charge_e": 0.28, "ligand's_Bader_charge_e": 0.17, "electronic_energy_to_part_the_unrelaxed_fragments_kJ_per_mol": 189, "their_relaxation_afterwards_kJ_per_mol": {"the rest": -4, "the ligand": -1}}, "ceilings_on_the_rate": {"method": "A rough ceiling, as no path was searched: the equilibrium constant, times the rate at which the two products would rejoin if every collision of hard spheres 5 Å across did so, and at most kT/h. A barrier to rejoining, a change of spin or the need to line up makes the real rate lower, perhaps by powers of ten. It's the forward rate alone, in the high-pressure limit, so a small molecule at a reactor's pressure can be far slower, and a surface far faster. The rates aren't checked against measurements, and an error of 10 kJ/mol changes one 8-fold at 300 °C. The methods share their entropies, whose error can be tenfold too, and isn't in the spread.", "200 °C": {"log10_of_the_rate_per_s": {"ωB97M-V": 1.2, "PBE0-D3(BJ)": -0.2, "r²SCAN-D4": -0.9, "ωB97M(2)": -1.5, "CCSD(T)": -0.6}, "spread_across_methods_in_powers_of_ten": 2.7, "in_ωB97M-V": {"set_by": "the products' parting", "ΔH_kJ_per_mol": 162, "log10_of_the_prefactor_of_exp(−ΔH/RT)_per_s": 19.0}}, "300 °C": {"log10_of_the_rate_per_s": {"ωB97M-V": 4.3, "PBE0-D3(BJ)": 3.2, "r²SCAN-D4": 2.6, "ωB97M(2)": 2.1, "CCSD(T)": 2.8}, "spread_across_methods_in_powers_of_ten": 2.2, "in_ωB97M-V": {"set_by": "the products' parting", "ΔH_kJ_per_mol": 160, "log10_of_the_prefactor_of_exp(−ΔH/RT)_per_s": 18.9}}, "400 °C": {"log10_of_the_rate_per_s": {"ωB97M-V": 6.5, "PBE0-D3(BJ)": 5.6, "r²SCAN-D4": 5.0, "ωB97M(2)": 4.6, "CCSD(T)": 5.3}, "spread_across_methods_in_powers_of_ten": 1.9, "in_ωB97M-V": {"set_by": "the products' parting", "ΔH_kJ_per_mol": 159, "log10_of_the_prefactor_of_exp(−ΔH/RT)_per_s": 18.9}}}, "species": [{"species": "RhCp(CO)(SMe2)", "name": "carbonyl(cyclopentadienyl)(dimethyl sulfide)rhodium", "formula": "C8H11ORhS", "spin": "singlet", "spins_tried": ["singlet", "triplet"], "starts_relaxed": {"by the learned potential": 38, "by DFT, until clearly higher": 6}, "in_PBE0-D3(BJ)": {"bonds_to_the_centre": [{"ligand": "Cp", "count": 1, "binds": "by 5 of its 5 possible donor atoms", "distances_Å": {"Rh–C": [2.194, 2.285, 2.285, 2.289, 2.291]}, "sum_of_those_bonds'_orders": 1.02, "ligand's_intrinsic_charge_e": -0.45}, {"ligand": "CO", "count": 1, "distances_Å": {"Rh–C": 1.81}, "bond_order": 1.21, "relaxed_force_constant_N_per_m": 377, "ligand's_intrinsic_charge_e": -0.21}, {"ligand": "SMe2", "count": 1, "distances_Å": {"Rh–S": 2.266}, "bond_order": 0.54, "relaxed_force_constant_N_per_m": 161, "ligand's_intrinsic_charge_e": 0.28}], "angles_degrees": {"C–Rh–Cp": [140], "C–Rh–S": [91], "Cp–Rh–S": [129]}, "centre's_charge_e": {"intrinsic": 0.38, "Bader": 0.35}, "dipole_moment_D": 2.86, "highest_filled_level_eV": -5.13, "orbital_gap_eV": 4.48, "zero_point_energy_kJ_per_mol": 447.4, "entropy_at_298_K_J_per_mol_K": 468, "strongest_harmonic_infrared_bands_[cm⁻¹,km/mol]": [[581, 37], [793, 83], [1047, 31], [2038, 844], [3057, 42]], "atoms_Å": "Rh 0.000 0.000 0.000; C 0.237 1.654 1.559; C -1.137 1.405 1.244; C -1.489 0.106 1.729; C -0.315 -0.485 2.217; C 0.753 0.472 2.110; H 0.779 2.565 1.366; H -1.821 2.121 0.816; H -2.467 -0.346 1.686; H -0.224 -1.480 2.625; H 1.772 0.308 2.425; C -0.475 0.323 -1.716; O -0.739 0.484 -2.827; C 2.582 -1.023 -1.888; S 1.426 -1.635 -0.653; C 0.583 -2.855 -1.673; H 2.045 -0.605 -2.739; H 3.238 -1.834 -2.209; H 3.168 -0.240 -1.412; H 1.295 -3.614 -1.998; H -0.186 -3.309 -1.052; H 0.115 -2.375 -2.532"}}, {"species": "RhCp(CO)", "name": "carbonyl(cyclopentadienyl)rhodium", "formula": "C6H5ORh", "spin": "singlet", "spins_tried": ["singlet", "triplet"], "electronic_energies_of_other_low_spins_over_this_one_kJ_per_mol": {"triplet": {"ωB97M-V": 8.7, "PBE0-D3(BJ)": 3.5, "r²SCAN-D4": 1.0, "ωB97M(2)": 16.2}}, "starts_relaxed": {"by the learned potential": 82, "by DFT, until clearly higher": 2}, "in_PBE0-D3(BJ)": {"bonds_to_the_centre": [{"ligand": "Cp", "count": 1, "binds": "by 5 of its 5 possible donor atoms", "distances_Å": {"Rh–C": [2.115, 2.259, 2.259, 2.307, 2.308]}, "sum_of_those_bonds'_orders": 1.35, "ligand's_intrinsic_charge_e": -0.33}, {"ligand": "CO", "count": 1, "distances_Å": {"Rh–C": 1.829}, "bond_order": 1.17, "relaxed_force_constant_N_per_m": 320, "ligand's_intrinsic_charge_e": -0.15}], "angles_degrees": {"C–Rh–Cp": [137]}, "centre's_charge_e": {"intrinsic": 0.49, "Bader": 0.39}, "dipole_moment_D": 2.36, "highest_filled_level_eV": -5.4, "orbital_gap_eV": 2.83, "zero_point_energy_kJ_per_mol": 239.7, "entropy_at_298_K_J_per_mol_K": 364, "strongest_harmonic_infrared_bands_[cm⁻¹,km/mol]": [[565, 19], [788, 72], [1030, 21], [1388, 12], [2065, 1076]], "atoms_Å": "Rh 0.000 0.000 0.000; C 1.709 1.435 -0.586; C 0.484 2.105 -0.661; C -0.117 2.011 0.646; C 0.835 1.415 1.550; C 1.925 1.011 0.772; H 2.392 1.267 -1.405; H 0.049 2.567 -1.531; H -1.059 2.452 0.933; H 0.705 1.276 2.610; H 2.794 0.477 1.127; C -1.739 -0.560 0.103; O -2.834 -0.896 0.172"}}, {"species": "Me2S", "name": "dimethyl sulfide", "formula": "C2H6S", "smiles": "CSC", "spin": "singlet"}], "notes_on_the_results": {"doubts": ["The DFT code warned of RhCp(CO) in r²SCAN-D4 (changed spin), so that method's value is less sure.", "In ωB97M-V the triplet of RhCp(CO) is only 9 kJ/mol higher, which is too little to be sure of its spin."]}, "run_times": ["search over shapes, conformers and spins, with the learned potential OrbMol-v2, 3 runs (9 to 22 atoms): 14 to 181 s each on 4 vCPUs (AMD EPYC).", "PBE0-D3(BJ) relaxations and vibrations, in the DFT code, 2 runs (13 to 22 atoms): 498 to 1,469 s each on 8 vCPUs (AMD EPYC).", "single points in four functionals, with PBE0's charges and bond orders, in the DFT code, 3 runs (13 to 22 atoms): 153 to 858 s each on 8 vCPUs (AMD EPYC, Intel Xeon).", "PBE0-D3(BJ) relaxations and vibrations, in the DFT code (9 atoms): 12 s on 4 vCPUs (AMD EPYC).", "single points in four functionals, with PBE0's charges and bond orders, in the DFT code (9 atoms): 29 s on 4 vCPUs (AMD EPYC).", "PBE0 single points without and with spin–orbit coupling, in the DFT code (22 atoms): 29 s on 8 vCPUs (AMD EPYC).", "CCSD(T) in a triple-zeta basis, and MP2 in a quadruple-zeta one, in the DFT code (22 atoms): 33 s on one H200.", "PBE0 single points without and with spin–orbit coupling, in the DFT code, 2 runs (9 to 13 atoms): 4 to 126 s each on 4 vCPUs (AMD EPYC).", "CCSD(T) in a triple-zeta basis, and MP2 in a quadruple-zeta one, in the DFT code (13 atoms): 193 s on 16 vCPUs (AMD EPYC).", "CCSD(T) in a triple-zeta basis, and MP2 in a quadruple-zeta one, in the DFT code (9 atoms): 10 s on 8 vCPUs (AMD EPYC).", "PBE0-D3(BJ) single points of the two unrelaxed fragments, in the DFT code (13 atoms): 35 s on 8 vCPUs (AMD EPYC)."]}